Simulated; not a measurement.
{"formula": "CsCo2InCl8", "space_group": "R-3", "property": "electric field gradients and quadrupole couplings", "method": {"name": "r²SCAN+U+rVV10 (U = 2.3 eV on Co)", "program": "dft", "known_error": "In our tests on 74 crystals, none a known magnet or with a U, 83 quadrupole couplings lay typically 10% from the measured ones, but small ones can be far off, and in four salts with nearly degenerate d orbitals Fe's Mössbauer splittings were mostly 1.6 to 3 times too large."}, "notes": ["The gradients are for atoms at rest. Vzz is the tensor's principal value of largest size. A coupling is the size of eQVzz/h, for the isotope's tabulated quadrupole moment Q (Stone, IAEA, INDC(NDS)-0833, 2021). A site's number counts its element's sites in the structure's order.", "Spin–orbit coupling is left out, which can move the gradients at and beside In. In our tests it moved some heavy elements' by next to nothing, and Bi's in Bi₂Se₃ by over half.", "The gradients are those of the magnetic state, whose order, uneven filling of the orbitals or slight distortion can give a site a gradient or an asymmetry that the structure's symmetry forbids. Where it makes a site's atoms differ, the largest is given. An NQR line leaves out the hyperfine field of that order, which would split it.", "The remaining notes are on the crystal's structure and ground state.", "In our tests on five chlorides and bromides, the gap in r²SCAN with a U was up to 1.5 eV too narrow.", "r²SCAN+U+rVV10 can choose the wrong magnetic order, or give one to a crystal that really has none."], "caution": "The crystal's structure or ground state is in some doubt; see the notes after the results.", "structure": {"cell": {"a": 6.305, "c": 27.314}, "sites": [["Cs", "3a", 0, 0, 0], ["Co", "6c", 0, 0, 0.2452], ["In", "3b", 0, 0, 0.5], ["Cl", "6c", 0, 0, 0.3259], ["Cl", "18f", 0.017, 0.336, 0.5534]], "relaxed_in": "r²SCAN+U+rVV10 (U = 2.3 eV on Co)", "starting_structure": "a calculated one from the Alexandria database"}, "values": {"sites": {"Cs": {"Vzz_1e21_V_per_m2": 5.44, "asymmetry": 0.0, "isotope": "133Cs", "quadrupole_coupling_size_MHz": 0.451, "highest_NQR_line_MHz": 0.097}, "Co": {"Vzz_1e21_V_per_m2": 0.91, "asymmetry": 0.0, "isotope": "59Co", "quadrupole_coupling_size_MHz": 9.27, "highest_NQR_line_MHz": 1.99}, "In": {"Vzz_1e21_V_per_m2": -0.26, "asymmetry": 0.0, "isotope": "115In", "quadrupole_coupling_size_MHz": 4.91, "highest_NQR_line_MHz": 0.819}, "Cl1": {"Vzz_1e21_V_per_m2": 10.6, "asymmetry": 0.0, "Vzz_axis": "along c (towards a neighbouring Co)", "isotope": "35Cl", "quadrupole_coupling_size_MHz": 21.0, "highest_NQR_line_MHz": 10.5}, "Cl2": {"Vzz_1e21_V_per_m2": 12.8, "asymmetry": 0.77, "Vzz_axis": "at 38° to its shortest bond (to Co)", "isotope": "35Cl", "quadrupole_coupling_size_MHz": 25.4, "highest_NQR_line_MHz": 13.9}}}, "ground_state": {"method": "r²SCAN+U+rVV10", "program": "dft", "energy_above_hull_meV_per_atom": 61, "magnetic_order": "antiferromagnetic", "kind_of_order_is_decided_in_this_method": false}, "notes_on_the_results": {"notes": ["By Löwdin's projections, Cl1's p orbital along the axis of Vzz holds 1.75 electrons, and the two across it 1.89 each on average; Cl2's p orbital along the axis of Vzz holds 1.69 electrons, and the two across it 1.90 each on average. These counts move charge from anions to cations, so they compare only between sites with like neighbours, and to about 0.03 electron. In our tests such counts followed large changes of a gradient, but not always those of about 10%.", "The remaining notes are on the crystal's structure and ground state.", "The magnetic order is undecided, since the lowest states are too close to rank with confidence.", "The gap depends on the order: in r²SCAN+U+rVV10 and on the same k-points, another state, with a net moment of 6.0 μB per formula unit, has a gap that is 0.19 eV narrower.", "The electrons with a U may settle in several states, and this is the lowest that a search found in this cell."]}, "run_times": {"this_property": ["r²SCAN+U+rVV10 single point with electric field gradients (12 atoms, 196 k-points, spin-polarised): 48 s on 16 vCPUs (Intel Xeon).", "r²SCAN+U+rVV10 single point (12 atoms, 196 k-points, spin-polarised): 54 s on 16 vCPUs (Intel Xeon).", "Together these used 27 vCPU-minutes."]}}